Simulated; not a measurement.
{"material": "amorphous SiO₂/largely crystalline HfO₂ with an oxide layer of 75% Al and 25% Ca", "family": "dipole layers between amorphous silica and largely crystalline hafnia", "design": {"dopant": "Ca", "codopant": "Al", "share": 75}, "added_cations_1e14_per_cm2": {"Al": 5.44, "Ca": 1.81}, "method": "Learned potentials made this structure. NEP89 quenched the two films, and PET-MAD relaxed them, and then, with every mass set to 25 u, melted the middle of the stack at 5000 K, held it at 3200 K for 4.5 ps, cooled it to 1400 K in 9 ps and then to 100 K, and relaxed it. r²SCAN at 500 eV (PAW, Γ point, dipole correction) then relaxed it for up to 12 steps, towards 0.12 eV/Å. Atoms tagged 0 stayed where the potentials put them, and those tagged 2 moved as one body. The undoped stacks' and crystalline oxides' values were calculated beforehand in the DFT code, with the same PAW files. A threshold shift is the vacuum step of a blank, which is the same stack with a layer of HfO₂, less this stack's.", "check_against_measurements": "This method missed its check: for six elements, differences between mean shifts were 0.32 V off, where 0.25 was allowed and predicting no change gives 0.44. That supports a large change's direction, and not its size. The other quantities are unchecked. Measured with Al alone, in other stacks: +40 mV for each 10¹⁴/cm² (Suarez-Segovia et al., IEEE Electron Device Letters), and +0.12 V for 0.56 nm of its oxide (Zheng et al., IEEE Transactions on Electron Devices, 2022). No measured shift was compared for Ca.", "limits": "There is no silicon channel, gate metal or fixed charge, and the layer was put at the interface by hand. The potentials have no explicit long-range electrostatics. PET-MAD's energies favour large dipoles more than r²SCAN's do, so it probably exaggerates differences between layers. The slab's free faces can set its gap. The melt's height is fixed by an assumed volume for each oxide, which the added thickness mostly repeats.", "note": "This is one small glass. Its step scatters from glass to glass by 0.6 to 1.2 V, depending on the layer, so only the mean of many is a prediction. A state's shares are as the DFT code divides it among the atoms, and another division would give other shares.", "zero_of_the_shifts": "The blank only adds HfO₂ to HfO₂, which should shift nothing, yet its vacuum step lies 0.26 ± 0.05 V from that of the stack with no layer, for an unknown cause. So the zero of these shifts is unsure by about that much, and those from the blank were mostly more negative than the measured ones. This layer's mean shift is negative from the blank and positive from the stack with no layer, so the calculation doesn't show which way it moves a threshold.", "threshold_shift_of_all_cells_V": {"mean": -0.211, "standard_error": 0.076, "cells": 126, "mean_from_the_stack_with_no_layer": 0.06}, "r2SCAN": {"vacuum_step_hafnia_less_silica_eV": -0.676, "slab_gap_eV": 3.972, "highest_filled_state_shares": {"O": 0.95, "Si": 0.0, "Hf": 0.03, "Al": 0.02, "Ca": 0.01}, "lowest_empty_state_shares": {"O": 0.39, "Si": 0.0, "Hf": 0.61, "Al": 0.0, "Ca": 0.0}, "threshold_shift_V": -0.34, "largest_force_left_eV_per_angstrom": 0.081, "dopants": {"Al": {"effective_coordination_number": 4.34, "oxygen_bond_angstrom": 1.804, "share_of_its_oxygens_on_Si": 0.38, "share_of_its_oxygens_on_Hf": 0.71}, "Ca": {"effective_coordination_number": 4.44, "oxygen_bond_angstrom": 2.347, "share_of_its_oxygens_on_Si": 0.56, "share_of_its_oxygens_on_Hf": 0.56}}, "Si_O_Si_bridges": 40, "oxygens_on_one_Si": 15, "O_O_bonds": 0}, "structure_from_the_learned_potentials": {"cell_angstrom": [10.5, 10.5, 28.0], "elements": "O Si O O O Si Si Si Si O O Si O O O O Si O O O O O O Si O Si O O O O O Si O O O O Si O O Si O O Si O Si Si O O O Si Si Si Si O Si Si O Si O O O Si Si O O O O O O O O O O Hf O O O Hf Hf Hf O O O Hf O O O O Hf Hf Hf Hf O Hf Hf O O O O O Hf Hf O O O Hf Hf Hf O O O O O O O Hf O O O O O O O Hf O O Hf Hf Hf O O Hf O O O O Hf O O O O O O Hf Al Al Al Ca O O O O Ca O Al Al O O Al O O O O", "tags": "1001110111111100000110001101011101111010101110000101000111010000011100012222111221212111111121221122212122212222111211122112121221112211221122121111111111111111111", "positions_angstrom": [[8.189, 2.722, 13.047], [4.524, 10.298, 5.689], [1.972, 4.996, 6.235], [3.181, 0.074, 9.493], [4.481, 3.467, 10.311], [5.635, 2.538, 10.864], [3.104, 3.962, 6.805], [8.748, 6.475, 11.177], [6.61, 10.361, 10.124], [1.082, 8.971, 9.491], [8.728, 7.681, 12.286], [1.864, 10.11, 10.323], [7.903, 2.437, 15.828], [7.178, 3.555, 10.672], [4.598, 0.019, 7.327], [3.506, 0.895, 5.026], [0.924, 6.164, 6.7], [7.426, 4.479, 6.082], [9.435, 8.549, 8.399], [0.869, 0.885, 10.469], [8.223, 10.399, 9.663], [1.912, 10.171, 6.631], [0.801, 6.593, 8.269], [9.848, 1.529, 6.033], [0.571, 9.708, 13.596], [8.334, 7.354, 13.89], [3.828, 8.836, 5.465], [8.944, 5.078, 11.969], [4.62, 3.964, 6.138], [6.038, 1.372, 9.831], [1.771, 3.393, 10.013], [0.128, 7.757, 9.14], [3.237, 8.404, 7.983], [3.483, 4.9, 13.822], [8.246, 8.915, 14.513], [4.18, 7.298, 12.999], [8.905, 2.579, 14.583], [7.57, 10.186, 7.282], [7.505, 6.071, 10.104], [2.565, 8.672, 6.509], [1.438, 2.525, 12.505], [9.697, 3.078, 6.44], [8.626, 3.527, 11.747], [6.615, 10.143, 11.727], [6.991, 9.715, 15.296], [2.15, 1.126, 5.909], [9.974, 0.565, 7.346], [9.91, 5.659, 6.316], [6.497, 2.114, 6.669], [3.122, 4.289, 9.924], [7.138, 0.727, 6.099], [0.91, 2.435, 11.041], [8.919, 4.444, 6.788], [8.658, 4.427, 8.406], [4.135, 9.626, 8.612], [7.317, 4.659, 9.298], [5.549, 9.33, 9.405], [3.088, 6.03, 12.697], [6.092, 4.233, 8.284], [2.349, 9.394, 11.62], [2.488, 2.455, 6.805], [8.942, 10.105, 8.164], [6.124, 3.7, 6.741], [1.508, 7.546, 6.026], [8.492, 1.073, 5.254], [6.935, 6.648, 13.613], [9.783, 2.813, 10.904], [10.032, 6.89, 10.341], [3.309, 4.565, 8.27], [6.03, 0.002, 5.153], [0.724, 1.404, 5.176], [3.109, 5.453, 11.102], [3.571, 2.65, 21.156], [5.321, 3.767, 21.438], [0.074, 5.177, 20.956], [5.314, 5.138, 22.906], [10.403, 6.554, 17.166], [0.423, 10.367, 15.482], [7.329, 5.64, 18.803], [7.074, 1.184, 22.547], [7.072, 10.428, 20.965], [1.948, 3.914, 19.128], [1.82, 10.388, 22.919], [1.643, 2.503, 17.239], [7.068, 7.901, 21.148], [5.375, 9.723, 19.262], [1.706, 9.168, 19.186], [7.319, 10.047, 16.839], [1.744, 7.863, 17.433], [7.151, 0.123, 18.789], [0.167, 5.294, 18.868], [3.436, 10.427, 18.824], [3.559, 5.178, 20.956], [8.678, 2.754, 17.641], [8.824, 3.766, 21.44], [8.818, 5.141, 22.907], [8.843, 1.277, 19.135], [10.337, 9.143, 17.267], [8.826, 10.388, 22.917], [5.321, 10.389, 22.92], [5.318, 9.019, 21.447], [3.567, 5.241, 18.785], [3.568, 10.426, 20.964], [5.332, 2.032, 12.338], [0.073, 2.651, 21.158], [3.564, 6.429, 22.541], [1.822, 3.768, 21.444], [10.475, 0.098, 18.824], [0.073, 10.429, 20.959], [0.067, 7.903, 21.151], [5.325, 2.331, 22.967], [1.814, 7.581, 22.971], [8.759, 4.041, 19.36], [5.294, 6.447, 18.78], [1.691, 1.149, 18.87], [3.572, 1.182, 22.547], [3.09, 6.326, 16.966], [9.023, 6.616, 19.238], [4.515, 4.215, 17.112], [1.824, 2.331, 22.974], [5.319, 7.579, 22.969], [3.94, 10.282, 13.555], [6.681, 2.01, 18.131], [7.066, 6.432, 22.536], [0.005, 3.892, 17.37], [7.064, 5.177, 20.952], [5.21, 7.566, 17.11], [8.819, 9.019, 21.444], [0.073, 1.18, 22.547], [9.769, 3.905, 14.837], [5.2, 3.896, 19.397], [2.411, 8.83, 13.48], [7.075, 2.652, 21.153], [8.814, 7.581, 22.968], [1.831, 8.722, 15.58], [1.808, 6.481, 19.061], [1.817, 9.019, 21.444], [3.567, 7.902, 21.157], [1.912, 1.094, 15.74], [3.663, 8.837, 17.541], [1.818, 5.139, 22.918], [8.822, 2.332, 22.974], [8.743, 9.228, 19.23], [0.067, 6.433, 22.541], [5.441, 7.17, 14.182], [9.024, 7.902, 17.94], [5.482, 0.355, 12.988], [9.051, 10.282, 12.661], [2.41, 3.728, 15.89], [9.65, 1.137, 14.414], [7.302, 7.417, 17.543], [5.045, 6.236, 15.589], [2.897, 2.379, 14.023], [9.299, 6.552, 14.823], [9.542, 5.253, 15.978], [5.143, 2.826, 17.98], [3.908, 1.597, 17.829], [6.633, 0.406, 14.308], [3.634, 5.032, 15.714], [10.288, 1.353, 17.117], [1.782, 6.904, 13.025], [8.09, 4.835, 17.095], [5.769, 8.6, 15.29]]}, "structure_after_r2SCAN": {"cell_angstrom": [10.5, 10.5, 28.0], "elements": "O Si O O O Si Si Si Si O O Si O O O O Si O O O O O O Si O Si O O O O O Si O O O O Si O O Si O O Si O Si Si O O O Si Si Si Si O Si Si O Si O O O Si Si O O O O O O O O O O Hf O O O Hf Hf Hf O O O Hf O O O O Hf Hf Hf Hf O Hf Hf O O O O O Hf Hf O O O Hf Hf Hf O O O O O O O Hf O O O O O O O Hf O O Hf Hf Hf O O Hf O O O O Hf O O O O O O Hf Al Al Al Ca O O O O Ca O Al Al O O Al O O O O", "tags": "1001110111111100000110001101011101111010101110000101000111010000011100012222111221212111111121221122212122212222111211122112121221112211221122121111111111111111111", "positions_angstrom": [[8.102, 2.499, 12.855], [4.524, 10.298, 5.689], [1.972, 4.996, 6.235], [3.17, 0.085, 9.456], [4.473, 3.352, 10.244], [5.621, 2.428, 10.8], [3.104, 3.962, 6.805], [8.692, 6.358, 11.145], [6.602, 10.278, 10.068], [1.082, 8.902, 9.524], [8.556, 7.51, 12.279], [1.879, 10.062, 10.303], [7.785, 2.19, 15.62], [7.165, 3.456, 10.594], [4.598, 0.019, 7.327], [3.506, 0.895, 5.026], [0.924, 6.164, 6.7], [7.426, 4.479, 6.082], [9.435, 8.549, 8.399], [0.847, 0.802, 10.419], [8.228, 10.356, 9.666], [1.912, 10.171, 6.631], [0.801, 6.593, 8.269], [9.848, 1.529, 6.033], [0.525, 9.506, 13.385], [8.259, 7.108, 13.885], [3.828, 8.836, 5.465], [8.914, 4.941, 11.886], [4.62, 3.964, 6.138], [6.04, 1.281, 9.754], [1.774, 3.296, 9.933], [0.099, 7.726, 9.151], [3.237, 8.404, 7.983], [3.495, 4.798, 13.714], [8.244, 8.67, 14.512], [4.171, 7.184, 12.926], [8.799, 2.32, 14.389], [7.57, 10.186, 7.282], [7.436, 6.015, 10.093], [2.565, 8.672, 6.509], [1.434, 2.445, 12.422], [9.697, 3.078, 6.44], [8.612, 3.388, 11.644], [6.576, 9.998, 11.649], [6.957, 9.51, 15.169], [2.15, 1.126, 5.909], [9.974, 0.565, 7.346], [9.91, 5.659, 6.316], [6.497, 2.114, 6.669], [3.122, 4.197, 9.884], [7.138, 0.727, 6.099], [0.9, 2.357, 10.964], [8.919, 4.444, 6.788], [8.658, 4.427, 8.406], [4.135, 9.626, 8.612], [7.304, 4.609, 9.287], [5.549, 9.249, 9.346], [3.084, 5.919, 12.604], [6.092, 4.233, 8.284], [2.475, 9.354, 11.555], [2.488, 2.455, 6.805], [8.942, 10.105, 8.164], [6.124, 3.7, 6.741], [1.508, 7.546, 6.026], [8.492, 1.073, 5.254], [6.846, 6.391, 13.741], [9.786, 2.74, 10.781], [9.958, 6.865, 10.332], [3.309, 4.565, 8.27], [6.03, 0.002, 5.153], [0.724, 1.404, 5.176], [3.131, 5.368, 11.023], [3.448, 2.31, 20.927], [5.198, 3.427, 21.208], [-0.049, 4.837, 20.726], [5.191, 4.798, 22.677], [10.241, 6.334, 17.042], [0.276, 10.085, 15.297], [7.221, 5.344, 18.597], [6.951, 0.844, 22.318], [6.949, 10.087, 20.736], [1.82, 3.612, 18.877], [1.697, 10.048, 22.69], [1.513, 2.252, 17.009], [6.946, 7.561, 20.919], [5.299, 9.276, 18.931], [1.565, 8.886, 18.988], [7.22, 9.812, 16.723], [1.603, 7.536, 17.205], [7.059, -0.108, 18.643], [0.087, 5.035, 18.678], [3.297, 10.117, 18.596], [3.436, 4.838, 20.727], [8.562, 2.474, 17.436], [8.702, 3.426, 21.211], [8.695, 4.8, 22.678], [8.748, 1.002, 18.956], [10.218, 8.88, 17.074], [8.704, 10.048, 22.688], [5.199, 10.049, 22.691], [5.196, 8.679, 21.218], [3.434, 4.973, 18.556], [3.445, 10.086, 20.734], [5.306, 1.875, 12.252], [-0.049, 2.311, 20.929], [3.442, 6.089, 22.312], [1.699, 3.428, 21.215], [10.378, -0.181, 18.622], [-0.05, 10.088, 20.73], [-0.056, 7.562, 20.922], [5.202, 1.991, 22.738], [1.691, 7.241, 22.742], [8.651, 3.739, 19.132], [5.156, 6.19, 18.546], [1.599, 0.858, 18.62], [3.45, 0.841, 22.318], [2.562, 5.792, 16.747], [8.9, 6.309, 19.097], [4.412, 3.952, 16.884], [1.701, 1.99, 22.745], [5.196, 7.238, 22.74], [3.91, 10.209, 13.541], [6.587, 1.757, 17.937], [6.943, 6.091, 22.307], [-0.102, 3.687, 17.103], [6.941, 4.837, 20.722], [5.286, 7.598, 17.13], [8.696, 8.679, 21.214], [-0.05, 0.84, 22.318], [9.676, 3.634, 14.615], [5.07, 3.605, 19.169], [2.392, 8.674, 13.387], [6.952, 2.312, 20.924], [8.692, 7.241, 22.739], [1.689, 8.453, 15.388], [1.703, 6.227, 18.96], [1.694, 8.679, 21.215], [3.444, 7.562, 20.928], [1.792, 0.751, 15.588], [3.472, 8.522, 17.331], [1.695, 4.799, 22.688], [8.7, 1.991, 22.745], [8.644, 8.944, 19.036], [-0.056, 6.093, 22.312], [5.322, 6.963, 14.216], [8.972, 7.603, 17.798], [5.456, 0.2, 12.912], [8.977, 10.025, 12.497], [2.365, 3.33, 15.617], [9.539, 0.879, 14.217], [7.281, 7.16, 17.378], [4.746, 6.238, 15.683], [2.886, 1.939, 13.9], [9.32, 6.271, 14.669], [9.471, 4.94, 15.813], [5.035, 2.556, 17.746], [3.872, 1.264, 17.636], [6.669, 0.193, 14.161], [3.475, 4.78, 15.555], [10.156, 1.111, 16.915], [1.763, 6.786, 12.873], [7.976, 4.562, 16.886], [5.708, 8.456, 15.172]]}, "run_times": ["melt and quench of 2 cells with the learned potential PET-MAD, 64 runs (163 atoms): 1,989 to 5,285 s each on 4 vCPUs (AMD EPYC, Intel Xeon).", "r²SCAN relaxation, 127 runs (163 atoms): 100 to 832 s each on 16 vCPUs (AMD EPYC, Intel Xeon).", "HSE06 single point, 4 runs (163 atoms): 403 to 799 s each on 16 vCPUs (AMD EPYC, Intel Xeon)."]}